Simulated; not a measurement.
{"formula": "Ba2In2Ge2As", "space_group": "C2/m", "property": "Bader charges", "method": {"name": "r²SCAN, with Bader's analysis of the density", "program": "our DFT code", "known_error": "In our tests on over 100 crystals, our DFT code's and VASP's mean charges of an element differed by 0.01 e in the median, and by about 0.3 e at most, in perchlorates, where our DFT code's match a calculation with all the electrons."}, "notes": ["A Bader charge is not an oxidation state: in a salt it's usually smaller, and in an alloy it also counts how the atoms share the space.", "Our own script averages the atoms' charges, and gives any maximum of the density on a bond between two like atoms of a non-metal or metalloid to those atoms.", "Electrons between the atoms, as in an electride, count as an atom's unless the density has a maximum there."], "values": {"mean_charges_e": {"Ba": 1.27, "In": 0.13, "Ge": -0.71, "As": -1.39}, "mean_basin_volumes_Å3": {"Ba": 29.6, "In": 32.6, "Ge": 29.5, "As": 33.6}}, "structure": {"cell": {"a": 16.404, "b": 4.25, "c": 6.525, "beta": 107.39}, "sites": [["Ba", "4i", 0.3714, 0, 0.7074], ["In", "4i", 0.1004, 0, 0.7451], ["Ge", "4i", 0.2674, 0, 0.1367], ["As", "2a", 0, 0, 0]], "relaxed_in": "r²SCAN", "starting_structure": "a calculated one from the Alexandria database"}, "ground_state": {"method": "r²SCAN", "program": "our DFT code", "energy_above_hull_meV_per_atom": 129, "magnetic_order": "none"}, "run_times": {"this_property": ["Our DFT code, r²SCAN single point with Bader charges (7 atoms, 450 k-points): 18 s on 16 vCPUs (Intel Xeon)."]}}